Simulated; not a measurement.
{"material": "amorphous La₆₆Si₁₉Zr₁₅ oxide", "nominal_atomic_percent": {"La": 24.72, "O": 62.55, "Si": 7.12, "Zr": 5.62}, "how_its_cells_were_made": "The learned potential PET-MAD-S 1.6 cooled 6 melts of about 98 atoms (starting temperature 3400 to 4100 K) at 80 to 230 K/ps, with its pressure corrected to DFT's, to 45% of their starting temperature, and then to 300 K in a few ps. VASP, in r²SCAN+rVV10 without spin, then relaxed each glass's atoms and volume at 0 K. Springs kept the hot anions from pairing. So fast a quench leaves more disorder than a real glass has, and the composition may really crystallise or unmix.", "cell": "Number 3 of 6. One cell's values scatter about the glass's.", "atoms_in_the_cell": {"La": 26, "O": 65, "Si": 7, "Zr": 6}, "structure": {"method": "A learned potential's quench, last relaxed in r²SCAN+rVV10 by our DFT code.", "cubic_cell_side_angstrom": 11.648, "positions_angstrom": {"La": [[4.38, 0.79, 6.97], [9.83, 9.57, 10.79], [4.6, 2.77, 9.97], [10.96, 8.81, 3.31], [0.68, 11.57, 1.26], [4.77, 11.39, 0.47], [6.62, 3.51, 4.92], [10.01, 2.99, 0.05], [3.99, 6.48, 9.75], [2.9, 9.84, 3.71], [0.65, 6.59, 0.34], [1.54, 6.86, 6.1], [6.45, 2.95, 1.21], [8.51, 0.06, 1.69], [7.23, 0.05, 9.54], [1.12, 4.46, 3.71], [10.78, 0.78, 9.04], [0.77, 10.56, 6.08], [6.71, 8.56, 2.34], [8.61, 11.33, 6.11], [10.15, 4.64, 6.32], [7.03, 6.21, 7.93], [1.17, 4.39, 9.02], [4.33, 5.63, 1.81], [2.32, 10.5, 9.27], [3.56, 1.78, 3.37]], "O": [[4.69, 11.24, 4.62], [10.74, 4.18, 2.25], [10.69, 1.39, 1.82], [1.69, 4.1, 6.14], [1.22, 8.54, 4.76], [5.21, 3.74, 3.02], [10.82, 7.66, 10.0], [9.63, 9.13, 5.44], [6.28, 1.34, 11.29], [10.22, 10.1, 1.47], [1.6, 2.53, 2.43], [4.48, 2.84, 5.62], [4.19, 8.01, 5.4], [5.34, 7.92, 8.36], [10.5, 7.04, 1.77], [5.88, 0.85, 2.62], [3.02, 11.55, 2.07], [6.97, 10.2, 0.58], [7.54, 6.35, 10.17], [7.91, 3.95, 7.17], [0.16, 4.5, 11.16], [8.85, 4.13, 4.24], [3.46, 10.15, 7.08], [4.19, 0.31, 9.63], [3.19, 7.14, 0.32], [5.54, 6.75, 3.49], [6.31, 2.13, 8.38], [6.67, 1.11, 5.2], [0.74, 1.92, 11.2], [5.1, 4.74, 8.47], [2.92, 4.38, 10.62], [1.65, 8.79, 1.61], [8.44, 3.23, 9.75], [4.29, 8.97, 1.94], [1.34, 0.51, 7.97], [2.89, 5.94, 7.72], [9.25, 0.6, 11.05], [3.28, 9.66, 11.26], [11.34, 2.98, 7.92], [5.77, 4.78, 11.46], [5.44, 5.58, 5.89], [8.85, 6.63, 6.38], [7.06, 8.39, 5.97], [6.25, 10.84, 7.38], [8.47, 2.51, 1.96], [0.78, 8.67, 7.87], [11.07, 5.95, 4.42], [3.05, 2.81, 8.03], [1.56, 6.95, 9.75], [2.02, 5.08, 1.65], [0.21, 10.67, 10.48], [10.91, 0.47, 6.47], [9.16, 10.55, 8.8], [6.17, 7.07, 0.7], [9.16, 0.75, 4.07], [8.53, 7.41, 3.82], [8.64, 1.42, 7.86], [8.1, 5.28, 1.08], [3.79, 2.42, 0.7], [11.54, 6.18, 7.84], [7.15, 10.49, 3.77], [0.66, 10.76, 3.59], [2.22, 0.96, 5.4], [3.25, 5.78, 4.45], [11.32, 2.87, 4.97]], "Si": [[0.27, 7.46, 8.85], [7.83, 2.76, 8.32], [7.02, 5.89, 11.61], [8.53, 7.9, 5.42], [3.09, 8.66, 0.86], [6.14, 0.07, 4.05], [4.66, 6.56, 4.82]], "Zr": [[5.26, 9.17, 6.86], [9.52, 5.64, 2.82], [0.94, 2.09, 6.49], [10.01, 2.36, 3.43], [1.91, 3.25, 0.52], [3.8, 4.31, 6.87]]}}, "density": {"method": "The volume that VASP's r²SCAN+rVV10 gave after the learned potential's quench.", "known_error": "It was 4% from the measured density (root mean square) in 45 oxide glasses and dense films.", "g_per_cm3": 5.67}, "thermal_conductivity": {"method": "Calculated by the harmonic theory of Allen and Feldman, in r²SCAN+rVV10 without spin, by our plane-wave PAW DFT code. That relaxed the cell's atoms again at its volume, to 0.003 eV/Å, and found its force constants by perturbation theory, at 500 eV and Γ. They were interpolated to 4×4×4 wavevectors, with the long-ranged forces of the Born charges. A mode's diffusivity sums its couplings to the others by the heat flux, and we gave that sum's delta function a Gaussian's standard deviation of 0.88 meV, which is four spacings of the lower half of the modes. The modes have Bose–Einstein statistics, and the structure is frozen at every temperature. Anharmonicity, the long free paths of sound waves, any electrons' heat and a film's interfaces are left out.", "known_error": "It usually reads low, and it failed its check on films. For about 55 bulk oxide glasses at room temperature, it gave a median 0.8 of the measured value, and 0.65 to 1.1 for eight in ten. About a quarter of those were measured as diffusivities, which we multiplied by our own heat capacities. For 19 oxide and nitride films the median was 0.8 too, but that range was 0.5 to 1.6, and it predicted the changes between one laboratory's films no better than assuming none. In–Zn and In–Ga–Zn oxides read 0.45 to 0.75, and no oxide of Hf or Zr could be checked. Other temperatures are nearly unchecked, and the cold values can be much lower still, as Si₃N₄'s was at 100 K.", "at_300_k_w_per_m_k": 0.697, "along_x_y_and_z_at_300_k_w_per_m_k": [0.696, 0.68, 0.716], "by_temperature_w_per_m_k": {"100 K": 0.394, "150 K": 0.521, "200 K": 0.605, "250 K": 0.66, "300 K": 0.697, "400 K": 0.742, "500 K": 0.766, "600 K": 0.781}}, "dielectric_response": {"method": "Perturbation theory in r²SCAN+rVV10 by our DFT code, on a shifted 2×2×2 mesh, with the ions' part from the harmonic modes at Γ. One soft mode can dominate that part in a cell.", "known_error": "These weren't themselves checked against measurements. In 356 oxide cells both constants were a median 2% above those of a method in VASP, whose static constant erred by about 25% against measured oxides. That one was 1.6 to 1.8 times too high for five of nine films with much La or Zr, and only 0.4 to 0.6 of the four highest measured constants, those of Nb₂O₅, SrTa₂O₆, LaLuO₃ and a bismuth borate.", "electronic_dielectric_constant": 3.98, "static_dielectric_constant": 23.2, "mean_born_charges_e": {"La": 4.07, "O": -2.42, "Si": 3.3, "Zr": 4.77}}, "notes_on_the_results": {"remarks": ["1 of the 6 melts showed Bragg peaks at first, and ended amorphous only when cooled again, faster."]}, "run_times": ["r²SCAN+rVV10 relaxation, perturbation theory with a field and Allen–Feldman sums in our DFT code (104 atoms): 683 s on 16 vCPUs (AMD EPYC)."]}